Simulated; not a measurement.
{"formula": "RhPt8", "space_group": "I4/mmm", "property": "magnetic ground state among collinear orders", "method": {"name": "r²SCAN", "program": "dft", "known_error": "On metals with no moment on V to Ni or in an f shell in our tests, it told rightly whether a magnet has a net moment or is an antiferromagnet in 4 of 7, gave moments to 7 of 18 that have no magnetic order, and made weak magnets' moments several times too large. Its competing phases and elements may have used any of our builds. Put on one zero, their energies agreed within 0.13 meV per atom in nine of ten, but about one magnetic run in fifty ended in another state."}, "notes": ["The moments are spins alone, and a site's is that within a sphere whose radius is about 0.4 of its atom's shortest bond.", "A label such as Pt1 counts that element's sites, in the structure's order.", "r²SCAN can give a metal moments that are too large, or that the real one lacks, and can choose the wrong order."], "caution": "Some of these results are doubtful; see the notes after them.", "structure": {"cell": {"a": 8.348, "c": 3.93}, "sites": [["Rh", "2a", 0, 0, 0], ["Pt", "8h", 0.3352, 0.3352, 0], ["Pt", "8i", 0.3313, 0, 0]], "relaxed_in": "r²SCAN", "starting_structure": "a calculated one from the Alexandria database"}, "values": {"magnetic_order": "ferromagnetic", "kind_of_order_is_decided_in_this_method": true, "net_moment_μB_per_formula_unit": 4.92, "magnetisation_T": 0.42, "site_moments_μB": {"Rh": 1.25, "Pt1": 0.49, "Pt2": 0.46}, "spin_polarisation_at_fermi_level_percent": -26, "list_of_orders": [{"order": "parallel spins", "energy_meV_per_magnetic_atom": 0}, {"order": "spins opposed in all of the Pt1–Pt1 pairs at 2.81 Å, none of the Rh–Rh pairs at 3.94 Å and all at 6.22 Å (1.0 μB on Rh and 0.2 μB on only half of the Pt)", "energy_meV_per_magnetic_atom": 66}, {"order": "spins opposed in all of the Rh–Rh pairs at 3.94 Å and half at 6.22 Å (0.7 μB on Rh and no moment on Pt)", "energy_meV_per_magnetic_atom": 68}]}, "ground_state": {"method": "r²SCAN", "program": "dft", "energy_above_hull_meV_per_atom": 0}, "notes_on_the_results": {"notes": ["By their coarse meshes of k-points, the list's energies can be several meV off.", "The polarisation is averaged over about 0.1 eV, and is negative since it favours the minority spin.", "This is the lowest state found from ten collinear starts. The list's distances and energies, per Rh, are from rougher runs with fewer k-points, on the structure relaxed from parallel spins. With the two compared states relaxed and with the full k-points, the best other state (spins opposed in none of the Rh–Rh pairs at 3.94 Å and all at 6.22 Å) lies 64 meV per Rh higher. Most of the moment lies outside the spheres of the atoms that count as magnetic, so these energies aren't couplings between those atoms' spins. The list leaves out the state without moments, which lies at +92.", "Its bands and formation energy have no values with spin–orbit coupling, since the further runs for that didn't find the crystal's magnetic state again.", "The sizes of their spin moments in μB with the coupling, and in brackets without it, are: Rh 0.51 (0.83), Pt 0.16 (0.29), net 1.69 (3.00) per formula unit.", "The ground state leaves out spin–orbit coupling, which is strong on Rh, and can change or remove the moments, and with them the order and any gap."]}}